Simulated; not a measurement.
{"step": "AlH3(N(CH3)3)* → AlH2(N(CH3)3)* + H*", "covered_by": "I*, 9 in the cell, or 6.6 a nm²", "face": "γ-TiAl(110)", "about": "Part of a network of reactions for the thermal atomic layer deposition of TiAl on itself. The slab was cut from the crystal at rev-vdW-DF2's lattice (a = 2.808, c = 4.064 Å), and is 8.4 Å thick, with its lowest 57% of atoms held and Al outermost. Its indices are those of the usual four-atom cell, whose a is √2 times that one. In rev-vdW-DF2 it had the lowest surface energy, by only 1 to 3%, of 8 endings of 5 low-index faces that aren't polar, each in its smallest cell, at chemical potentials midway between those of the film's equilibria with its two neighbouring solids. In rev-vdW-DF2's tests of this slab with Cl, CO and an adatom, a finer k-mesh than the energies' moved an energy of adsorption by up to 0.02 eV (1.3%), a wider cell (where the site was the same) by 0.02 eV (1.4%), and more held layers by 0.09 eV (6.0%), where the percentages are of those energies' mean size. The film is taken to be this form of the crystal, though it may grow in another, or be amorphous. The clean slab has no moment in rev-vdW-DF2, but r²SCAN+rVV10 has a magnetic state that is 5 meV an atom lower, which isn't used.", "method": "Plane-wave PAW DFT in our DFT code. rev-vdW-DF2 made the structures and vibrations, from starts that learned potentials proposed, and r²SCAN+rVV10, optB88-vdW and RPBE are single points on those structures. optB88-vdW is close kin to rev-vdW-DF2, so their agreement shows little. RPBE has no dispersion, so it binds large fragments too weakly, to the slab and to each other. A star marks what is adsorbed. Energies are electronic, with no zero-point energy unless they say so. PET-MAD ran with D3 dispersion. The slab is Al48Ti36, with its lowest 48 atoms held, in a cell of 1.37 nm² by 27.5 Å, with a dipole correction. Its k-mesh is 2×2 shifted for structures and 3×3 for energies, which are extrapolated from a Gaussian smearing of 0.2 eV. Each energy had a search for lower electronic states. rev-vdW-DF2's also tested for a magnet, and the other methods have spin only where it found one. In a bond or a structure the slab's atoms are marked (s) and the layer's (l), and z is from the slab's highest atom under the layer alone. Atoms count as bonded within 1.22 times the sum of their covalent radii plus 0.1 Å, and hollows of different stacking aren't told apart. Wavenumbers are with the slab held still, so by the reduced mass the stretch of a bond to one of its atoms is too low, by up to about half where that atom is much the lighter. The layer is held still too, so the stretch of a heavy atom's bond to one of its light atoms can be several times too low. The layer's copies are spectators, and whatever the equation names is added to them. Every structure has that same count, which stay whole on the slab but are arranged anew, and its energy is taken against the layer alone, as its own search arranged it, which needn't be the lowest way. What is added can squeeze the spectators into the rest of a small cell, which can cost more than on a wide face at this coverage. Only a metal atom that is added, bare or in a complex, may bond to spectators, and not if one of its ligands is their like. Any other bond to one counts as another species, and so as another step. Whether such a layer would form, or last at a process's temperature, isn't tested here. Each reactant and product is at its lowest found, in a cell of its own with the whole layer. But AlH3(N(CH3)3)* was sought by landing the free molecule, so a lower form may lie behind a barrier. A path may pass through such a form, and the values still count from the given one.", "the_layer_alone_in_rev-vdW-DF2": {"copies_by_their_bonds": {"I to 2 Al": 5, "I to 1 Al": 2, "I to 2 Al and 2 Ti": 1, "I to 1 Al and 2 Ti": 1}, "it_rebuilds_the_face": "It moves atoms of the slab by up to about 1.4 Å."}, "search": "The learned potential PET-MAD began 18 scans and 40 guesses with the bonds half made, tried tops in 64 further arrangements of the spectators, and refined the lowest. DFT tried 2 of its lowest paths, and a lower one may exist. Moves between sites, of the spectators too, are taken to be faster than the step.", "known_errors": ["Against 15 barriers of small molecules on Ru, Rh, Ir and NiAl, derived from measurements (three are those of functionals that match molecular beams, one of them RPBE), the mean absolute error was 0.41 eV (46% of the mean size) in rev-vdW-DF2, 0.50 (55%) in r²SCAN+rVV10, 0.35 (39%) in optB88-vdW and 0.16 (18%) in RPBE. On average rev-vdW-DF2 put the 7 from the gas 0.56 eV (77%) too low, the 5 splittings on the surface 0.29 eV (31%) too low and the 3 recombinations 0.28 eV (22%) too high. In rev-vdW-DF2, 29 differences between them of over 0.2 eV (0.87 on average) were 58% off, and 86% had the right sign. So rev-vdW-DF2 missed our pass mark (0.2 eV and 25%, with differences under 50% off and 85% right in sign). RPBE met it. Trends between faces are barely tested. No measured case had a halogen, a precursor or a large ligand, or was on Mo or a silicide.", "In all 26 whole reactions that were checked against tabulated enthalpies (of metal halides, carbonyls and RuO₄), all four methods put the way from the gaseous precursor to the film too far uphill, by a mean 1.6 to 1.9 eV a molecule (47% to 57% of the mean size). Their spread doesn't show this error, and how it's shared among the steps is unknown.", "That check is of clean faces. Among spectators only two values were checked, water's binding among O on Ru and CO's barrier to burning among O on Rh (with 0.44 of a layer, against the measured 0.5), and the mean absolute error was 0.18 eV (20% of the mean size) in rev-vdW-DF2, 0.33 (37%) in r²SCAN+rVV10, 0.18 (21%) in optB88-vdW and 0.27 (30%) in RPBE. These are too few for a pass.", "A lower arrangement may exist. A fragment that is no step's reactant has seldom had such a start.", "Of 161 random states and tops on covered faces, a search twice as long from another seed found one lower by over 0.1 eV for 29 (18%), by 1.12 eV at most, and only a higher one for 25. It found one for 1 of the 2 that had none.", "In 14 random cases with no spin in the narrower cells, VASP's r²SCAN+rVV10 gave the saddles' heights over their two ends within 0.008 eV of this program's on average (1.0% of their mean size), and 0.04 eV at worst."], "outcome": "In DFT a rough band between a minimum of the reactants and one of the products showed no saddle above both, so the top is the highest minimum on it.", "top_above_the_reactants_eV": {"covered": {"rev-vdW-DF2": 0.04, "r²SCAN+rVV10": 0.05, "optB88-vdW": -0.01, "RPBE": -0.02, "range": "0.07 eV, of values near zero (0.06 eV without RPBE)"}, "clean": {"rev-vdW-DF2": 0.22, "r²SCAN+rVV10": 0.23, "optB88-vdW": 0.28, "RPBE": 0.3}}, "top_above_the_free_molecule_eV": {"covered": {"rev-vdW-DF2": -0.96, "r²SCAN+rVV10": -1.28, "optB88-vdW": -0.82, "RPBE": 0.46, "range": "1.74 eV, 198% of their mean size (0.46 eV without RPBE)", "signs": "differ, but only by RPBE's"}, "clean": {"rev-vdW-DF2": -1.68, "r²SCAN+rVV10": -1.94, "optB88-vdW": -1.55, "RPBE": -0.74}}, "rise_of_the_top_from_the_clean_face_eV": {"rev-vdW-DF2": 0.72, "r²SCAN+rVV10": 0.65, "optB88-vdW": 0.73, "RPBE": 1.2, "range": "0.55 eV, 67% of their mean size (0.08 eV without RPBE)", "signs": "agree"}, "rates": {"about": "By transition-state theory, at kT/h over the highest in free energy of the top and the two sides, with no tunnelling, diffusion or count of equivalent paths. Where two fragments meet, a constant is per site, and is to be multiplied by both coverages. The adsorbate's atoms vibrate harmonically on a rigid slab, with imaginary modes and those under 50 cm⁻¹ raised to that, which understates the entropy of what is loosely bound. They leave out the layer's own vibrations and the entropy of its arrangements. The products apart have no energy here, so no rise to them is counted.", "°C": [200, 300, 400], "forward": {"rev-vdW-DF2_zero_point_change_to_the_top_eV": 0.03, "rev-vdW-DF2_prefactor_over_the_top_at_300_°C_per_s": "8.8e+12", "log10_rate_constant_per_s": {"rev-vdW-DF2": [12.2, 12.3, 12.5], "r²SCAN+rVV10": [12.1, 12.3, 12.5], "optB88-vdW": [12.7, 12.8, 12.8], "RPBE": [12.9, 12.9, 13.0], "range": [0.8, 0.6, 0.5], "range_without_RPBE": [0.6, 0.5, 0.3]}}, "from_the_gas": {"about": "Of an ideal gas that is trapped at every collision, and then either leaves or takes this step, on 15 sites a nm². It assumes a free way to where the path begins, which may be a ready hole in the layer, so the real chance may be orders of magnitude lower.", "collisions_per_site_and_s_at_10_Pa": [8600.0, 7800.0, 7200.0], "log10_chance_per_collision_if_the_way_in_is_free": {"rev-vdW-DF2": [0.0, 0.0, 0.0], "r²SCAN+rVV10": [0.0, 0.0, 0.0], "optB88-vdW": [0.0, 0.0, -0.3], "RPBE": [-11.5, -10.3, -9.5], "range": [11.5, 10.3, 9.5], "range_without_RPBE": [0.0, 0.0, 0.3]}}}, "in_rev-vdW-DF2": {"apart": {"AlH3(N(CH3)3)*": "Al to 2 Al; H to 1 Al (×2); H to 1 Ti; Al to a spectator's I (×2)"}, "along_the_path": {"before": {"eV_against_the_top_on_the_structures_mesh": -0.04, "parting_Al1–H17_Å": 1.94, "bonded": "Al to 2 Al; H to 1 Al (×2); H to 1 Ti; Al to a spectator's I (×2)"}, "top": {"eV_against_the_top_on_the_structures_mesh": 0.0, "parting_Al1–H17_Å": 2.58, "bonded": "Al to 1 Al; H to 1 Al (×2); H to 2 Al and 1 Ti; Al to a spectator's I (×2)"}, "after": {"eV_against_the_top_on_the_structures_mesh": 0.0, "parting_Al1–H17_Å": 2.58, "bonded": "Al to 1 Al; H to 1 Al (×2); H to 2 Al and 1 Ti; Al to a spectator's I (×2)"}}, "at_the_top": {"bonds_to_the_slab_Å": {"Al1–Al(s)": [3.07], "H15–Al(s)": [1.83], "H16–Al(s)": [1.74], "H17–Ti(s)": [1.86], "H17–Al(s)": [1.87, 1.89]}, "own_bonds_Å": {"Al1–N6": 2.06, "C2–N6": 1.5, "N6–C7": 1.49, "N6–C11": 1.49, "Al1–H15": 1.71, "Al1–H16": 1.73}, "bader_charge_e": -0.28, "bader_charges_e": {"Al1": 2.18, "C2": 0.26, "N6": -1.14, "C7": 0.26, "C11": 0.28}, "work_function_eV": {"the_layer_alone": 4.96, "with_it": 3.85}, "wavenumbers_cm-1": "74 82 106 124 186 187 245 276 284 304 313 316 409 424 518 583 604 785 797 884 960 961 968 1034 1083 1085 1101 1217 1219 1220 1322 1386 1392 1393 1426 1431 1434 1434 1454 1456 1463 1576 2934 2937 2942 3011 3016 3023 3037 3048 3059", "to_the_nearest_spectators_Å": ["Al1–I(l) 2.68", "Al1–I(l) 2.71", "H8–I(l) 2.78"], "structure_Å": "Al1 0.00 0.00 2.08; C2 0.96 1.90 4.04; H3 0.65 2.67 3.33; H4 0.96 2.32 5.06; H5 1.96 1.54 3.79; N6 -0.01 0.76 3.99; C7 -1.38 1.26 4.31; H8 -1.70 1.98 3.55; H9 -2.08 0.42 4.34; H10 -1.36 1.76 5.30; C11 0.37 -0.24 5.03; H12 1.41 -0.54 4.89; H13 0.26 0.22 6.02; H14 -0.28 -1.12 4.95; H15 -1.12 0.99 1.26; H16 1.11 1.16 1.44; H17 0.99 -0.46 -0.26; Al(s) 1.44 1.35 -0.27; Al(s) -1.47 1.16 -0.53; Ti(s) 0.20 -0.38 -1.95; Al(s) 2.29 -1.77 -0.65; I(l) -1.92 -1.85 2.33; I(l) 2.08 -1.73 2.28; I(l) -1.56 4.38 2.14"}}, "notes": ["AlH3(N(CH3)3)* is bound differently on the clean face (Al to 4 Al and 1 Ti; H to 1 Al and 2 Ti; H to 1 Al (×2)), so the two faces' values are of unlike states.", "The two faces' tops are bound in unlike ways, so their difference includes a change of path.", "In RPBE the reactant lies above the free molecule at this structure, so barriers and rates from that state mean little there."], "doubts": ["The barrier to getting through the layer from the gas has no estimate here, and may be what limits this step.", "Some of these results are doubtful; see the notes after them."], "notes_on_the_results": {"doubts": ["On PET-MAD 22 of 112 starts of AlH3(N(CH3)3)* broke up, so it may split where it reaches the slab, as most of those starts put it in a ready hole in the layer. Its state is only the lowest that stayed whole.", "The top, with the layer, moves an atom of the slab by about 0.89 Å, so it doesn't simply lie on the face as that was cut."]}, "run_times": ["a search for a fragment's layers with the learned potential PET-MAD (98 atoms): 3,513 s on 16 vCPUs (AMD EPYC).", "anneals by molecular dynamics, and relaxations with a learned potential, and not DFT (93 atoms): 128 s on one shared H100.", "relaxations with a learned potential, and not DFT (93 atoms): 2 s on one shared H100.", "rev-vdW-DF2 relaxation of a slab in our DFT code, 5 runs (93 atoms): 62 to 315 s each on 16 vCPUs (AMD EPYC).", "rev-vdW-DF2 single point on a slab in our DFT code, with a search for lower electronic states, 4 runs (93 to 110 atoms): 28 to 496 s each on 16 vCPUs (AMD EPYC).", "a search for a fragment's poses with the learned potential PET-MAD (101 atoms): 606 s on 16 vCPUs (AMD EPYC).", "a search for a step's saddles with the learned potential PET-MAD, 2 runs (101 to 110 atoms): 1,276 to 1,852 s each on 16 vCPUs (AMD EPYC).", "a search for a fragment's poses among spectators with the learned potential PET-MAD (110 atoms): 2,856 s on 16 vCPUs (Intel Xeon).", "rev-vdW-DF2 search for a saddle and its ends in our DFT code, with the learned potential PET-MAD choosing the steps (110 atoms): 1,387 s on 16 vCPUs (AMD EPYC).", "r²SCAN+rVV10 single point on a slab in our DFT code, with a search for lower electronic states, 2 runs (93 to 110 atoms): 187 to 218 s each on 16 vCPUs (AMD EPYC).", "optB88-vdW single point on a slab in our DFT code, with a search for lower electronic states, 2 runs (93 to 110 atoms): 68 to 81 s each on 16 vCPUs (AMD EPYC, Intel Xeon).", "RPBE single point on a slab in our DFT code, with a search for lower electronic states, 2 runs (93 to 110 atoms): 47 to 59 s each on 16 vCPUs (AMD EPYC).", "rev-vdW-DF2 force constants of an adsorbate by finite differences in our DFT code, 3 runs (110 atoms): 587 to 774 s each on 16 vCPUs (AMD EPYC)."]}